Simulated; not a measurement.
{"formula": "C6H9CdCl2N3S", "space_group": "P-1", "property": "Bader charges", "method": {"name": "r²SCAN+rVV10, with Bader's analysis of the density", "program": "our DFT code", "known_error": "In our tests on over 100 crystals, our DFT code's and VASP's mean charges of an element differed by 0.01 e in the median, and by about 0.3 e at most, in perchlorates, where our DFT code's match a calculation with all the electrons."}, "notes": ["Sites are numbered by element in the order of the structure's list, and are given only where an element's atoms differ by 0.05 e or more.", "A Bader charge is not an oxidation state: in a salt it's usually smaller, and in an alloy it also counts how the atoms share the space.", "Our own script averages the atoms' charges, and gives any maximum of the density on a bond between two like atoms of a non-metal or metalloid to those atoms.", "The remaining notes are on the crystal's structure and ground state.", "In a crystal of molecules, the gap in r²SCAN+rVV10 was typically 35 to 45% narrower than by G₀W₀ in our tests."], "values": {"mean_charges_e": {"Cd": 1.16, "C": 0.29, "N": -1.0, "H": 0.16, "S": -0.01, "Cl": -0.67}, "charges_of_unlike_sites_e": {"C1": -0.01, "C2": 0.34, "C3": 0.02, "C4": 0.56, "C5": -0.01, "C6": 0.85, "N1": -0.91, "N2": -0.8, "N3": -1.3, "H1": 0.06, "H2": 0.06, "H3": 0.07, "H4": 0.12, "H5": 0.04, "H6": 0.51, "H7": 0.49, "H8": 0.06, "H9": 0.06}, "mean_basin_volumes_Å3": {"Cd": 17.8, "C": 9.3, "N": 13.1, "H": 5.6, "S": 29.7, "Cl": 32.1}}, "structure": {"cell": {"a": 7.62, "b": 8.634, "c": 8.714, "alpha": 89.52, "beta": 110.79, "gamma": 103.81}, "sites": [["Cd", "2i", 0.2157, 0.0948, 0.1886], ["C", "2i", 0.2068, 0.3845, 0.7794], ["C", "2i", 0.2345, 0.3836, 0.6198], ["C", "2i", 0.2369, 0.5052, 0.5181], ["C", "2i", 0.2588, 0.4454, 0.3776], ["C", "2i", 0.2689, 0.5285, 0.2302], ["C", "2i", 0.2672, 0.1021, 0.587], ["N", "2i", 0.2553, 0.2548, 0.5391], ["N", "2i", 0.2684, 0.2947, 0.3903], ["N", "2i", 0.3132, 0.0806, 0.7446], ["H", "2i", 0.0987, 0.279, 0.7872], ["H", "2i", 0.1238, 0.5142, 0.1374], ["H", "2i", 0.1599, 0.4914, 0.7935], ["H", "2i", 0.2264, 0.6239, 0.5439], ["H", "2i", 0.3315, 0.6567, 0.2622], ["H", "2i", 0.329, 0.9707, 0.7822], ["H", "2i", 0.3593, 0.1689, 0.8369], ["H", "2i", 0.3412, 0.3911, 0.8844], ["H", "2i", 0.3538, 0.4794, 0.1747], ["S", "2i", 0.2242, 0.947, 0.4496], ["Cl", "2i", 0.0942, 0.8318, 0.993], ["Cl", "2i", 0.5061, 0.2202, 0.1226]], "relaxed_in": "r²SCAN+rVV10", "starting_structure": "a measured one from the Crystallography Open Database"}, "ground_state": {"method": "r²SCAN+rVV10", "program": "our DFT code", "energy_above_hull_meV_per_atom": 221, "magnetic_order": "none"}, "run_times": {"this_property": ["Our DFT code, r²SCAN+rVV10 single point with Bader charges (44 atoms, 80 k-points): 36 s on 16 vCPUs (AMD EPYC)."]}}